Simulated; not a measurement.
{"material": "amorphous In₇₁Ga₂₉ oxide", "nominal_atomic_percent": {"Ga": 11.6, "In": 28.4, "O": 60.0}, "how_its_cells_were_made": "The learned potential PET-MAD-S 1.6 cooled 6 melts of about 100 atoms (starting temperature 3300 to 4000 K) at 73 to 220 K/ps, with its pressure corrected to DFT's, to 45% of their starting temperature, and then to 300 K in a few ps. VASP, in r²SCAN+rVV10 without spin, then relaxed each glass's atoms and volume at 0 K. Springs kept the hot anions from pairing. So fast a quench leaves more disorder than a real glass has, and the composition may really crystallise or unmix.", "cell": "Number 3 of 6. One cell's values scatter about the glass's.", "atoms_in_the_cell": {"Ga": 12, "In": 28, "O": 60}, "structure": {"method": "A learned potential's quench, last relaxed in r²SCAN+rVV10 by our DFT code.", "cubic_cell_side_angstrom": 10.962, "positions_angstrom": {"Ga": [[0.76, 1.59, 2.08], [8.35, 2.62, 7.12], [0.69, 3.16, 7.19], [4.16, 5.7, 10.82], [5.64, 0.76, 8.34], [9.0, 8.98, 1.6], [1.07, 9.43, 3.0], [4.19, 0.86, 3.47], [10.5, 1.61, 9.34], [8.53, 10.32, 9.34], [1.29, 0.76, 5.24], [2.64, 0.64, 8.06]], "In": [[3.56, 1.25, 10.95], [1.36, 4.03, 0.25], [1.12, 9.88, 10.53], [4.35, 6.62, 7.31], [6.78, 8.86, 7.09], [2.97, 3.49, 5.16], [0.69, 7.01, 0.88], [7.02, 0.27, 0.73], [0.22, 4.19, 3.47], [6.6, 7.84, 4.05], [9.27, 10.31, 4.35], [1.11, 6.9, 5.11], [6.86, 5.52, 8.65], [5.5, 3.26, 2.37], [4.08, 8.81, 1.89], [6.54, 4.7, 5.19], [8.24, 2.22, 3.2], [1.29, 6.54, 8.29], [6.51, 0.51, 5.43], [3.91, 3.73, 8.54], [5.9, 8.71, 10.27], [10.85, 9.42, 7.45], [9.34, 5.88, 6.38], [7.12, 3.01, 10.4], [3.64, 5.69, 2.86], [3.6, 9.28, 5.59], [8.43, 5.61, 1.9], [9.69, 4.83, 9.5]], "O": [[5.19, 10.46, 6.68], [10.46, 8.62, 0.48], [5.63, 1.48, 10.15], [2.99, 10.69, 9.63], [6.88, 1.55, 7.21], [4.12, 1.74, 7.88], [4.71, 4.25, 4.19], [5.9, 1.65, 3.84], [8.32, 3.95, 5.9], [3.12, 1.46, 4.82], [4.57, 7.49, 0.23], [7.42, 9.51, 5.04], [10.6, 3.11, 10.4], [10.5, 10.71, 9.28], [4.8, 7.35, 3.16], [4.06, 1.75, 1.91], [5.2, 10.17, 0.77], [8.69, 6.34, 8.33], [10.43, 5.68, 4.62], [5.94, 7.46, 8.52], [10.93, 4.82, 7.63], [8.71, 9.45, 7.72], [10.81, 7.46, 6.68], [0.85, 2.63, 5.36], [7.49, 6.55, 5.42], [1.32, 1.86, 8.44], [2.07, 8.5, 4.22], [3.07, 3.24, 10.41], [0.52, 5.78, 10.14], [1.31, 0.8, 0.54], [5.45, 4.86, 7.06], [2.56, 7.3, 6.65], [8.45, 1.2, 4.94], [2.47, 5.85, 1.05], [4.32, 10.03, 3.68], [8.07, 4.94, 10.96], [6.5, 10.16, 8.9], [1.64, 3.23, 2.2], [7.98, 3.67, 8.65], [7.9, 9.34, 10.91], [7.41, 4.25, 3.19], [1.12, 8.52, 8.94], [10.19, 2.45, 2.71], [5.48, 4.52, 9.84], [1.14, 0.28, 3.37], [2.49, 4.06, 7.05], [4.92, 4.94, 1.42], [7.87, 7.59, 2.3], [3.3, 5.86, 9.08], [10.29, 8.9, 3.17], [8.39, 10.65, 2.32], [1.99, 8.89, 1.44], [10.8, 10.58, 5.7], [8.42, 1.09, 10.1], [2.2, 10.59, 6.59], [5.2, 7.92, 5.87], [2.11, 5.22, 4.18], [7.11, 2.26, 1.41], [10.01, 2.13, 7.6], [10.53, 5.48, 1.82]]}}, "density": {"method": "The volume that VASP's r²SCAN+rVV10 gave after the learned potential's quench.", "known_error": "It was 4% from the measured density (root mean square) in 45 oxide glasses and dense films.", "g_per_cm3": 6.32}, "thermal_conductivity": {"method": "Calculated by the harmonic theory of Allen and Feldman, in r²SCAN+rVV10 without spin, by our plane-wave PAW DFT code. That relaxed the cell's atoms again at its volume, to 0.003 eV/Å, and found its force constants by perturbation theory, at 500 eV and Γ. They were interpolated to 4×4×4 wavevectors, with the long-ranged forces of the Born charges. A mode's diffusivity sums its couplings to the others by the heat flux, and we gave that sum's delta function a Gaussian's standard deviation of 1 meV, which is four spacings of the lower half of the modes. The modes have Bose–Einstein statistics, and the structure is frozen at every temperature. Anharmonicity, the long free paths of sound waves, any electrons' heat and a film's interfaces are left out.", "known_error": "It usually reads low, and it failed its check on films. For about 55 bulk oxide glasses at room temperature, it gave a median 0.8 of the measured value, and 0.65 to 1.1 for eight in ten. About a quarter of those were measured as diffusivities, which we multiplied by our own heat capacities. For 19 oxide and nitride films the median was 0.8 too, but that range was 0.5 to 1.6, and it predicted the changes between one laboratory's films no better than assuming none. In–Zn and In–Ga–Zn oxides read 0.45 to 0.75, and no oxide of Hf or Zr could be checked. Other temperatures are nearly unchecked, and the cold values can be much lower still, as Si₃N₄'s was at 100 K.", "at_300_k_w_per_m_k": 0.77, "along_x_y_and_z_at_300_k_w_per_m_k": [0.769, 0.745, 0.796], "by_temperature_w_per_m_k": {"100 K": 0.434, "150 K": 0.57, "200 K": 0.663, "250 K": 0.726, "300 K": 0.77, "400 K": 0.823, "500 K": 0.851, "600 K": 0.868}}, "dielectric_response": {"method": "Perturbation theory in r²SCAN+rVV10 by our DFT code, on a shifted 2×2×2 mesh, with the ions' part from the harmonic modes at Γ. One soft mode can dominate that part in a cell.", "known_error": "These weren't themselves checked against measurements. In 356 oxide cells both constants were a median 2% above those of a method in VASP, whose static constant erred by about 25% against measured oxides. That one was 1.6 to 1.8 times too high for five of nine films with much La or Zr, and only 0.4 to 0.6 of the four highest measured constants, those of Nb₂O₅, SrTa₂O₆, LaLuO₃ and a bismuth borate.", "electronic_dielectric_constant": 4.19, "static_dielectric_constant": 14.7, "mean_born_charges_e": {"Ga": 2.97, "In": 3.21, "O": -2.09}}, "notes_on_the_results": {"remarks": ["1 of the 6 melts showed Bragg peaks at first, and ended amorphous only when cooled again, faster."]}, "run_times": ["r²SCAN+rVV10 relaxation, perturbation theory with a field and Allen–Feldman sums in our DFT code (100 atoms): 713 s on 16 vCPUs (AMD EPYC)."]}